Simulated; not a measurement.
{"formula": "CuSe", "space_group": "P6_3/mmc", "property": "relaxed structure and ground state", "method": {"name": "optB88-vdW", "program": "VASP 6.6.1", "in_general": "The crystal is relaxed with density functional theory in VASP, a plane-wave PAW code, using optB88-vdW, a nonlocal van der Waals functional, with spin. DFT starts from a learned potential's guess (PET-MAD or PET-OMat) where that lies near the starting structure, and from the starting structure too where the guess goes far. A few collinear magnetic orders are tried wherever a moment survives, and the relaxation keeps the starting symmetry unless such an order lowers it. All this is at 0 K, for perfectly ordered crystals, without zero-point energy, spin–orbit coupling or a Hubbard U. VASP gives the energies, forces and stresses, and our own optimiser moves the atoms and the cell, with the stress corrected for the finite cutoff."}, "structure": {"cell": {"a": 4.034, "c": 17.529}, "sites": [["Cu", "2c", "1/3", "2/3", 0.25], ["Cu", "4f", "1/3", "2/3", 0.6076], ["Se", "2d", "1/3", "2/3", 0.75], ["Se", "4e", 0, 0, 0.0698]], "relaxed_in": "optB88-vdW", "starting_structure": "a calculated one from the Materials Project", "before_relaxation": {"space_group": "P6_3/mmc", "cell": {"a": 4.021, "c": 17.485}, "sites": [["Cu", "2c", "1/3", "2/3", 0.25], ["Cu", "4f", "1/3", "2/3", 0.6077], ["Se", "2d", "1/3", "2/3", 0.75], ["Se", "4e", 0, 0, 0.0695]]}}, "values": {"volume_Å3_per_atom": 20.59, "density_g_per_cm3": 5.75, "formation_energy_eV_per_atom": -0.13, "band_gap_eV": 0.0, "magnetic_order": "none"}, "notes_on_the_results": {"notes": ["Relaxed CuSe: space group P6_3/mmc, 12 atoms in the primitive cell, 20.59 Å³ per atom, 5.75 g/cm³", "Neighbours: Cu1 has 3 Se at 2.33 Å [CuSe₃ trigonal plane]. Cu2 has 4 Se (3 at 2.42 and 1 at 2.50 Å) [CuSe₄ tetrahedron, angles 106 to 113°]. Se1 has 5 Cu (3 at 2.33 and 2 at 2.50 Å). Se2 has 3 Cu at 2.42 Å and 1 Se at 2.45 Å. The shortest Cu–Cu distance is 3.41 Å.", "Formation energy: −0.130 eV per atom, from fcc Cu (space group Fm-3m) and trigonal Se (space group P3_121).", "Magnetism: no moments. No lower state came from starting with parallel spins.", "Band gap (optB88-vdW): none, so it is a metal. The density of states at the Fermi level, averaged over about 0.1 eV, is 0.32 per eV per atom."]}, "run_times": {"this_calculation": ["VASP, optB88-vdW single point, 4 runs (12 atoms): from 52 s (50 k-points, spin-polarised, light settings) to 1.8 min (300 k-points) on 16 vCPUs, summing to 5.1 min.", "The learned potential PET-OMat, finite-difference Hessian to precondition DFT's relaxation, 2 runs (12 atoms): 9 to 10 s each on 4 vCPUs.", "VASP, optB88-vdW relaxation, 2 runs (12 atoms, 3 steps): 4.8 min (300 k-points) and 19 min (128 k-points) on 16 vCPUs (AMD EPYC).", "VASP, optB88-vdW single point with band energies (12 atoms, 300 k-points, bands at 66 k-points): 2.7 min on 16 vCPUs (AMD EPYC).", "Together these used 8.5 vCPU-hours."]}}